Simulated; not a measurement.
{"formula": "Ni3Al5", "space_group": "C2/c", "property": "electric field gradients and quadrupole couplings", "method": {"name": "r²SCAN", "program": "our DFT code", "known_error": "In our tests on 74 crystals, 83 quadrupole couplings of various elements lay typically 10% from the measured ones, and within 25% four times in five, though small ones can be far off."}, "notes": ["The gradients are for atoms at rest. Vzz is the tensor's principal value of largest size. A coupling is the size of eQVzz/h, for the isotope's tabulated quadrupole moment Q (Stone, IAEA, INDC(NDS)-0833, 2021). A site's number counts its element's sites in the structure's order."], "caution": "Some of these results are doubtful; see the notes after them.", "structure": {"cell": {"a": 9.891, "b": 9.115, "c": 4.999, "beta": 113.63}, "sites": [["Ni", "4e", 0, 0.0175, 0.25], ["Ni", "8f", 0.1414, 0.3152, 0.5517], ["Al", "4e", 0, 0.5246, 0.25], ["Al", "8f", 0.1059, 0.2123, 0.0384], ["Al", "8f", 0.2221, 0.0573, 0.6894]], "relaxed_in": "r²SCAN", "starting_structure": "a calculated one from the Alexandria database"}, "values": {"sites": {"Ni1": {"Vzz_1e21_V_per_m2": -2.98, "asymmetry": 0.17, "isotope": "61Ni", "quadrupole_coupling_size_MHz": 11.7, "highest_NQR_line_MHz": 5.87}, "Ni2": {"Vzz_1e21_V_per_m2": -1.27, "asymmetry": 0.6, "isotope": "61Ni", "quadrupole_coupling_size_MHz": 4.98, "highest_NQR_line_MHz": 2.63}, "Al1": {"Vzz_1e21_V_per_m2": 1.1, "asymmetry": 0.43, "Vzz_axis": "at 51° to its shortest bond (to Ni)", "isotope": "27Al", "quadrupole_coupling_size_MHz": 3.89, "highest_NQR_line_MHz": 1.13}, "Al2": {"Vzz_1e21_V_per_m2": -0.85, "asymmetry": 0.71, "Vzz_axis": "at 76° to its shortest bond (to Ni)", "isotope": "27Al", "quadrupole_coupling_size_MHz": 3.01, "highest_NQR_line_MHz": 0.837}, "Al3": {"Vzz_1e21_V_per_m2": -2.09, "asymmetry": 0.22, "Vzz_axis": "at 21° to its shortest bond (to Ni)", "isotope": "27Al", "quadrupole_coupling_size_MHz": 7.42, "highest_NQR_line_MHz": 2.2}}}, "ground_state": {"method": "r²SCAN", "program": "our DFT code", "energy_above_hull_meV_per_atom": 114, "magnetic_order": "none"}, "notes_on_the_results": {"notes": ["By Löwdin's projections, Al1's p orbital along the axis of Vzz holds 0.74 electrons, and the two across it 0.81 each on average; Al2's p orbital along the axis of Vzz holds 0.80 electrons, and the two across it 0.76 each on average; Al3's p orbital along the axis of Vzz holds 0.86 electrons, and the two across it 0.75 each on average. These counts move charge from anions to cations, so they compare only between sites with like neighbours, and to about 0.03 electron. In our tests an imbalance of under 0.2 electron followed the gradient poorly.", "The gradient at Ni1 and Ni2 is less sure than the known error says. In our repeats of gradients over 0.3 × 10²¹ V/m² that passed our other checks, our DFT code's and VASP's sizes differed by over a quarter at 17 of 48 sites of Ni and 12 of 44 of Ir, against 4% of all others.", "At Ni1 and Ni2, a coarser mesh of k-points may change the gradient by up to a quarter, or by 0.04 × 10²¹ V/m² where it is small."]}, "run_times": {"this_property": ["Our DFT code, r²SCAN single point with electric field gradients, 2 runs (16 atoms): 11 s (486 k-points) and 18 s (1,008 k-points) on 16 vCPUs (AMD EPYC).", "Our DFT code, r²SCAN single point (16 atoms, 486 k-points): 14 s on 16 vCPUs (AMD EPYC).", "Together these used 11 vCPU-minutes."]}}